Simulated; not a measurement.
{"formula": "RbK2AcF6", "space_group": "C2/m", "property": "refractive index and optical absorption", "method": {"name": "r²SCAN by independent particles, moved to HSE06's gap, without excitons, local fields, phonons or spin–orbit coupling", "program": "dft", "known_error": "In our tests on 54 crystals with direct gaps over 1.2 eV, it missed the refractive index measured below the gap by 3% on average, while Abbe numbers were about a quarter too high, and absorption near the edge was often only half the measured."}, "notes": ["The onsets rest on HSE06's gap, which is too narrow in such halides, and leave out excitons, which lower a real edge and so take back part of that error. In our tests on five, that gap lay from 1.5 eV under the measured edge of absorption to 0.3 above it.", "The remaining notes are on the crystal's structure and ground state.", "The gap of a halide in r²SCAN is typically 25 to 35% too narrow, by our tests.", "With spin–orbit coupling a gap in r²SCAN is usually too narrow, so it needn't be nearer the real one than the gap without."], "caution": "Some of these results are doubtful; see the notes after them.", "values": {"refractive_index_at_long_wavelengths": 1.4, "electronic_permittivity": 1.96, "refractive_index_at_589_nm": 1.41, "birefringence_at_long_wavelengths": 0.006, "birefringence_at_589_nm": 0.006, "abbe_number": 90, "onset_of_direct_absorption_at_1_per_μm_eV": 7.87, "onset_above_band_gap_eV": 0.48, "onset_of_direct_absorption_at_10_per_μm_eV": 8.79, "direct_absorption_at_589_nm_per_μm": 0, "efficiency_of_an_ideal_solar_cell_0.5_μm_thick_by_direct_absorption_percent": 0.0}, "structure": {"cell": {"a": 11.715, "b": 6.913, "c": 6.735, "beta": 124.07}, "sites": [["Rb", "2a", 0, 0, 0], ["K", "4i", 0.2503, 0, 0.8003], ["Ac", "2d", 0, 0.5, 0.5], ["F", "4i", 0.2774, 0, 0.4434], ["F", "8j", 0.0907, 0.2641, 0.8176]], "relaxed_in": "r²SCAN", "starting_structure": "a calculated one from the Alexandria database"}, "ground_state": {"method": "r²SCAN", "program": "dft", "energy_above_hull_meV_per_atom": 109, "magnetic_order": "none"}, "notes_on_the_results": {"notes": ["Every transition is moved up by 1.24 eV, which makes the least direct gap 7.40 eV, as in HSE06. That is also its band gap, to within 0.02 eV.", "The transition across r²SCAN's least direct gap, at Γ, is weak: its Kane energy 2|p|²/m is 0.26 eV, as a mean over polarisations. The first transition at that point whose mean Kane energy is 1 eV or more lies 0.69 eV higher.", "Direct absorption that is under 1 per μm, but can still matter in a thick piece, begins at the least direct gap of 7.40 eV.", "Some polarisation reaches 1 per μm at 7.54 eV, and at 7.99 eV all of them do, a spread of 0.45 eV. The first polarisation lies at 21° from a and the last at 6° from c, 83° apart.", "Up to 14 eV, the mean ε₂, smoothed by 0.1 eV, has peaks of 1.6 at 10.9 eV and 1.5 at 12.6 eV.", "Spin–orbit coupling, which is left out, narrows the least direct gap by 0.23 eV, and may move the onsets by as much."]}, "run_times": {"this_property": ["HSE06 single point with band energies (10 atoms, 3×3×3 k-mesh, bands at 6 k-points): 9 s on 16 vCPUs (AMD EPYC).", "r²SCAN single point with independent-particle optics, 2 runs (10 atoms, 72 k-points): 11 s (1 k-point for the optics, 40 empty bands) and 88 s (58 empty bands, k·p interpolation between the k-points) on 4 vCPUs (AMD EPYC).", "Together these used 9.0 vCPU-minutes."]}}